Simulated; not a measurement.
{"formula": "Na3LiSe2", "space_group": "P-4m2", "property": "spin–orbit splittings at the band edges", "method": {"name": "r²SCAN with spin–orbit coupling", "program": "dft", "known_error": "In our tests on 11 semiconductors with no atom heavier than tellurium, r²SCAN's split-off energies were typically 5% under the measured ones (in Carrier and Wei, arXiv:cond-mat/0403409), while its gaps are usually too narrow, and its spin splittings have had only one test against measurement (Sakano et al., arXiv:1205.3005)."}, "notes": ["The bands, and so the gap, were made self-consistent with spin–orbit coupling, with no atom moved.", "The remaining notes are on the crystal's structure and ground state.", "The gap in r²SCAN is typically 20 to 30% too narrow, by our tests."], "structure": {"cell": {"a": 4.68, "c": 6.62}, "sites": [["Na", "1a", 0, 0, 0], ["Na", "1b", 0.5, 0.5, 0], ["Na", "1c", 0.5, 0.5, 0.5], ["Li", "1d", 0, 0, 0.5], ["Se", "2g", 0, 0.5, 0.2626]], "relaxed_in": "r²SCAN", "starting_structure": "a calculated one from the Open Quantum Materials Database"}, "values": {"r²SCAN_gap_without_the_coupling_eV": 2.88, "r²SCAN_gap_with_the_coupling_eV": 2.77, "valence_top_at": "Γ", "conduction_bottom_at": "Γ", "valence_split_off_energy_eV": 0.34, "valence_spin_splitting_meV": 0, "conduction_spin_splitting_meV": 0, "conduction_spin_splitting_coefficient_α_eV_Å": "under 0.05"}, "ground_state": {"method": "r²SCAN", "program": "dft", "energy_above_hull_meV_per_atom": 41, "magnetic_order": "none"}, "notes_on_the_results": {"notes": ["Without the coupling, the valence edge at Γ has three levels within 5.3 meV. With it, the second pair of levels there lies 2.9 meV lower than the first, and the third 346 meV lower. That fits one threefold level which the crystal field has split, with a split-off energy of 344 meV, though the levels' orbitals weren't examined.", "Without the coupling, the conduction edge isn't a threefold level that lies clear of the other bands, so it gets no split-off energy.", "Spins at the valence edge: the band's two branches lie within 1 meV of each other. At Γ the level is fourfold, or nearly, so no one linear coefficient describes it.", "Spins at the conduction edge: the band's two branches lie within 1 meV of each other. Near Γ they have no splitting that is linear in k, or one with a coefficient under 0.05 eV Å."]}, "run_times": {"this_property": ["r²SCAN+SOC single point with band energies (6 atoms, 64 k-points, with a search for the band edges over many further k-points): 8 s on 16 vCPUs (Intel Xeon)."]}}